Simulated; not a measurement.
{"formula": "Ba2RuIrO6", "space_group": "R-3m", "property": "Mössbauer parameters", "of": {"nucleus": "193Ir"}, "method": {"name": "r²SCAN", "program": "dft", "known_error": "These runs use the DFT code's usual PAW data, as the ground state did."}, "notes": ["The hyperfine field rests on the calculated magnetic order, leaves out its orbital and dipolar parts, which can be as large, and isn't given as a value. It has hardly been tested at this nucleus, and may be several times off.", "Spin–orbit coupling is left out, which can move the gradients at and beside Ir. In our tests it moved some heavy elements' by next to nothing, and Bi's in Bi₂Se₃ by over half.", "The gradients are those of the magnetic state, whose order, uneven filling of the orbitals or slight distortion can give a site a gradient or an asymmetry that the structure's symmetry forbids.", "The remaining notes are on the crystal's structure and ground state.", "The magnetic orders were compared without spin–orbit coupling, which is strong on Ru, and can change which is lowest.", "r²SCAN can choose the wrong magnetic order, or give one to a crystal that really has none."], "caution": "The crystal's structure or ground state is in some doubt; see the notes after the results.", "values": {"sites": {"Ir1": {"isomer_shift_mm_per_s": -1.55, "quadrupole_splitting_mm_per_s": -0.66, "Vzz_1e21_V_per_m2": -4.27, "asymmetry": 0, "Vzz_axis": "along c", "contact_hyperfine_field_T": null}, "Ir2": {"isomer_shift_mm_per_s": -1.11, "quadrupole_splitting_mm_per_s": 1.92, "Vzz_1e21_V_per_m2": 12.4, "asymmetry": 0, "Vzz_axis": "along c", "contact_hyperfine_field_T": null}}, "mean_isomer_shift_mm_per_s": -1.33}, "structure": {"cell": {"a": 5.745, "c": 28.888}, "sites": [["Ba", "6c", 0, 0, 0.1252], ["Ba", "6c", 0, 0, 0.2887], ["Ru", "6c", 0, 0, 0.4097], ["Ir", "3a", 0, 0, 0], ["Ir", "3b", 0, 0, 0.5], ["O", "18h", 0.1544, 0.8456, 0.4539], ["O", "18h", 0.1648, 0.8352, 0.0401]], "relaxed_in": "r²SCAN", "starting_structure": "a calculated one from the Alexandria database"}, "ground_state": {"method": "r²SCAN", "program": "dft", "energy_above_hull_meV_per_atom": 7, "magnetic_order": "antiferromagnetic", "kind_of_order_is_decided_in_this_method": false}, "notes_on_the_results": {"notes": ["The parameters are for atoms at rest. Velocities are for the γ ray of 73 keV. The splitting has the sign of eQVzz, for the ground level's tabulated quadrupole moment Q of +751 mb (Stone, IAEA, INDC(NDS)-0833, 2021). A site's number counts its element's sites in the structure's order.", "At Ir1 the calculation gives a contact hyperfine field of zero.", "At Ir2 the calculation gives a contact hyperfine field of zero.", "By Löwdin's projections in the DFT code, Ir1's d orbitals hold 7.06 electrons, and dxy + dx²−y² − (dxz + dyz)/2 − dz² is −0.05, with z along the axis of Vzz; Ir2's d orbitals hold 7.21 electrons, and dxy + dx²−y² − (dxz + dyz)/2 − dz² is +0.37, with z along the axis of Vzz. These counts move charge from anions to cations, so they compare only between sites with like neighbours, and to about 0.03 electron. A positive imbalance makes Vzz more positive, but uneven p orbitals, which aren't counted, often outweigh it.", "The isomer shift is against Ir metal, from the density at the nucleus by a straight line that is fitted to the measured shifts of 7 sites. So few sites make the known error itself unsure, and five of them are complex ions, which we calculated in salts of our own choice.", "The remaining notes are on the crystal's structure and ground state.", "The magnetic order is undecided, since a last start reached a state below the one that is given, and no other orders were tried there.", "Relaxed from bonds that are long and short in turn from ion to ion, which the starting structure's symmetry forbids, the crystal reaches a state with opposed spins that lies 23 meV per Ru below the state that is given, with a gap of about 0.6 eV. That shifts atoms by up to 0.30 Å, and the gain includes any tilts or other moves that come with it. So it would distort, and the values are the undistorted crystal's.", "Without a U, the gap in r²SCAN of a compound with moments on an open d shell can be several times too narrow."]}, "run_times": {"this_property": ["r²SCAN single point with electric field gradients (20 atoms, 200 k-points, spin-polarised): 3.5 min on 4 vCPUs (Intel Xeon).", "r²SCAN single point (20 atoms, 200 k-points, spin-polarised): 41 s on 16 vCPUs (AMD EPYC).", "Together these used 25 vCPU-minutes."]}}